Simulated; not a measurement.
{"formula": "AgBiFe2O6(O2)", "space_group": "P1", "property": "dielectric response", "method": {"name": "PBEsol+U (U = 3.5 eV on Fe) perturbation theory, at 0 K, in its magnetic order", "program": "dft", "known_error": "In our tests of PBEsol on magnetic insulators, nearly all with a U, the electronic permittivity was typically 17% above the measured one (17 crystals, whose mean errors ran from 5 to 40%), and the static one typically 15% off, mostly too high, and at worst by about 43% (19, many measured at room temperature)."}, "notes": ["The indices and the reflectance, at normal incidence, hold well below the gap and above the vibrations, and the polarisability is by Clausius and Mossotti's relation. A single permittivity is a mean over directions, and the single index and the reflectance follow from the mean electronic permittivity. The principal indices are listed lowest first, and the birefringence is their spread.", "Tensors have x along a and y in the plane of a and b, and a Born tensor is that of the atom at its site's listed position, with a row for each direction of the field. An element's sites are numbered in the structure's order.", "The listed frequencies are harmonic, at Γ and transverse, with each degenerate set given once. Stability away from Γ wasn't calculated.", "The static permittivity is for a cell that keeps its shape, so it leaves out any part from a piezoelectric strain.", "The remaining notes are on the crystal's structure and ground state.", "In our tests on oxides, the gap in r²SCAN with a U missed measured ones by 0.5 eV on average, and was about as often too wide as too narrow.", "r²SCAN+U can choose the wrong magnetic order, or give one to a crystal that really has none."], "caution": "Some of these results are doubtful; see the notes after them.", "values": {"static_permittivity": 37.7, "electronic_permittivity": 21.6, "ionic_permittivity": 16.0, "refractive_index": 4.65, "principal_refractive_indices": [3.614, 4.477, 5.641], "birefringence": 2.027, "reflectance_below_the_gap": 0.418, "electronic_polarisability_Å3_per_formula_unit": 31.1, "static_permittivity_tensor": [[47.2, -7.1, 15.1], [-7.1, 32.9, -2.4], [15.1, -2.4, 32.9]], "electronic_permittivity_tensor": [[26.1, -2.1, 8.4], [-2.1, 19.8, 0.7], [8.4, 0.7, 19.1]], "born_charges_e": [{"site": "Ag", "mean": 1.49, "tensor": [[1.22, -0.3, -0.83], [0.32, 2.5, 1.25], [0.18, 0.42, 0.75]]}, {"site": "Bi", "mean": 5.6, "tensor": [[5.34, -0.58, 0.39], [-0.81, 6.73, 0.09], [0.68, -0.27, 4.74]]}, {"site": "Fe1", "mean": 3.96, "tensor": [[6.03, 0.94, 2.8], [1.31, 2.53, -1.27], [0.24, 0.02, 3.32]]}, {"site": "Fe2", "mean": 5.25, "tensor": [[6.86, -0.72, 1.47], [-0.93, 3.91, -1.54], [1.54, -0.94, 4.99]]}, {"site": "O1", "mean": -1.78, "tensor": [[-1.48, 1.9, 0.75], [1.4, -2.75, -0.21], [-0.24, 0.19, -1.11]]}, {"site": "O2", "mean": 0.69, "tensor": [[2.15, 1.22, 2.56], [-1.46, -0.66, -1.74], [1.62, 0.06, 0.59]]}, {"site": "O3", "mean": -2.37, "tensor": [[-3.51, 0.17, -1.58], [-0.34, -1.57, -0.4], [-1.7, -0.38, -2.05]]}, {"site": "O4", "mean": -1.5, "tensor": [[-3.03, -0.45, -2.42], [1.3, -0.14, 1.88], [-0.35, -0.59, -1.32]]}, {"site": "O5", "mean": -3.02, "tensor": [[-4.15, -0.88, -0.9], [-1.77, -2.8, 0.97], [-1.04, 1.19, -2.1]]}, {"site": "O6", "mean": -2.98, "tensor": [[-2.12, 2.4, -1.4], [1.89, -3.3, 1.74], [-1.27, 1.73, -3.52]]}, {"site": "O7", "mean": -2.5, "tensor": [[-3.2, -1.44, -0.71], [0.33, -1.79, -0.08], [0.04, -0.44, -2.5]]}, {"site": "O8", "mean": -2.85, "tensor": [[-4.1, -2.25, -0.12], [-1.25, -2.66, -0.69], [0.3, -0.97, -1.79]]}], "infrared_active_frequencies_cm-1": [67, 81, 101, 126, 137, 151, 164, 187, 197, 209, 239, 247, 258, 277, 295, 297, 321, 335, 344, 356, 367, 383, 424, 459, 478, 505, 506, 523, 556, 577, 599, 615, 987], "permittivity_that_each_adds": [1.72, 1.78, 0.81, 1.2, 0.38, 0.28, 0.17, 0.17, 0.6, 0.54, 0.32, 0.19, 0.51, 0.46, 0.04, 0.19, 0.33, 0.61, 0.62, 0.1, 0.01, 0.04, 0.61, 0.07, 0.45, 1.71, 0.16, 0.38, 0.11, 0.44, 0.54, 0.28, 0.23], "other_optical_frequencies_cm-1": [], "highest_polar_longitudinal_frequency_cm-1": 1000}, "structure": {"cell": {"a": 5.176, "b": 5.337, "c": 6.199, "alpha": 68.15, "beta": 79.24, "gamma": 85.45}, "sites": [["Ag", "1a", 0, 0, 0], ["Bi", "1a", 0.7202, 0.2356, 0.4101], ["Fe", "1a", 0.1661, 0.7362, 0.5416], ["Fe", "1a", 0.6193, 0.585, 0.7795], ["O", "1a", 0.0857, 0.0571, 0.2833], ["O", "1a", 0.3254, 0.7204, 0.0362], ["O", "1a", 0.3332, 0.4316, 0.7141], ["O", "1a", 0.4097, 0.6599, 0.2328], ["O", "1a", 0.4415, 0.907, 0.5714], ["O", "1a", 0.7088, 0.2727, 0.0322], ["O", "1a", 0.8848, 0.8774, 0.7515], ["O", "1a", 0.8933, 0.5498, 0.5281]], "relaxed_in": "r²SCAN+U (U = 2.5 eV on Fe)", "starting_structure": "a calculated one from the Alexandria database"}, "ground_state": {"method": "r²SCAN+U", "program": "dft", "energy_above_hull_meV_per_atom": 156, "magnetic_order": "antiferromagnetic"}, "notes_on_the_results": {"notes": ["For one entry of the Born tensor of the site O2, PBEsol+U, on its own structure, gives 2.15 e and HSE06 gives −0.25 e. So large a difference is rare in our runs, and either calculation's Born charges may be far off, as may any figure that rests on them.", "In r²SCAN+U the gap is under 0.3 eV, so the crystal was relaxed again in PBEsol+U, with a U of 3.5 eV on Fe. These results are for that crystal, and the structure that is given is the one from which it began. The new cell is 4.3% smaller, and its gap on the k-mesh is 0.28 eV.", "The k-mesh may be coarse for the vibrations. It wasn't refined further, since a small error in their forces would change the static permittivity by under 4%.", "The least direct gap is only 0.30 eV in PBEsol+U, whose gaps are usually too narrow, and spin–orbit coupling is left out, so the electronic permittivity and the figures that follow from it may be far off.", "Of the 16.0 that the ions add to the mean permittivity, 1.78 comes from the vibration at 81 cm⁻¹ (kinetic energy 49% Bi, 22% O and 20% Ag), 1.72 from that at 67 cm⁻¹ (68% Ag and 21% Bi) and 1.71 from that at 505 cm⁻¹ (78% O and 20% Fe). The polar vibrations' mean frequency, weighted by what each adds and taken over inverse squares, is 131 cm⁻¹.", "The lowest optical vibration's kinetic energy is 68% Ag and 21% Bi, and the highest one's 100% O.", "A separate calculation in HSE06, on the structure that is given, gave a mean electronic permittivity of 9.41. HSE06 was usually the nearer to measurement in our tests on magnets, so this record's electronic permittivity and indices may be too high by more than its known error says. But with so narrow a gap HSE06's can be far off too."]}, "run_times": {"this_property": ["PBEsol+U single point, 4 runs (24 atoms, spin-polarised): from 9 s (36 k-points) to 83 s (192 k-points) on 16 vCPUs, summing to 2.5 min.", "PBEsol+U single point, 2 runs (24 atoms, 24 k-points, spin-polarised, light settings): 14 to 16 s each on 4 vCPUs (AMD EPYC).", "PBEsol+U search for the lowest filling of the orbitals, 2 runs (24 atoms, 12 k-points, spin-polarised, light settings): 24 s each on 4 vCPUs (AMD EPYC).", "PBEsol+U relaxation (24 atoms, 126 k-points, spin-polarised, 14 steps): 2.8 min on 16 vCPUs (Intel Xeon).", "PBEsol+U single point with band energies, 3 runs (24 atoms, 144 k-points, spin-polarised): from 34 s (bands at 30 k-points) to 1.7 min (bands at 252 k-points) on 16 vCPUs (AMD EPYC), summing to 3.0 min.", "PBEsol+U DFPT Γ-point phonons, permittivity and Born charges with their ground state (24 atoms, 144 k-points, further k-points of its own for the field's response, spin-polarised): 10 min on 16 vCPUs (AMD EPYC).", "Together these used 5.0 vCPU-hours."]}}